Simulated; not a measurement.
{"formula": "MnNi4In", "space_group": "F-43m", "property": "orbital make-up of the electronic states", "method": {"name": "r²SCAN, with Löwdin's projections of the states", "program": "our DFT code", "known_error": "In our tests on 61 crystals, our DFT code and VASP agreed within 0.05 eV on a centre and 1 point on a share nine times in ten, but another choice of orbitals often changes a share by 10 to 60% of itself, and typically moves a centre by 0.1 eV, or by 0.3 for an early metal's d and 0.7 for a metal's p."}, "notes": ["Our DFT code projects the states on free atoms' orbitals, made orthogonal by Löwdin's method, and our own script averages over energy, so counts and shares are approximate.", "A shell's centre is the mean energy of the middle 80% of its filled states, over all its element's atoms, and its marks are the means around their 10% and 90% points. Its count includes its share of the bonds, so a formally empty shell has one too.", "Energies are from the Fermi level, and states are counted down to −12 eV, or −17 for In 5s and In 5p. A shell may have gaps between its marks, so its centre is a mean and needn't be a level. Weight in a distant band can pull a mark far out, and the centre too.", "Densities of states are of both spins, and are converged to about 5%, except beside narrow peaks and in dips. Those at the Fermi level are averaged over about 0.1 eV, so beside a steep edge they take in its tail.", "The rest of the states lies in shells that aren't named, such as most elements' outer s, or in no orbital, as between the atoms. Most metals' empty p shells aren't projected on, so their neighbours' counts and shares take in part of that weight.", "These states are calculated without spin–orbit coupling, which would split In 5p.", "The remaining notes are on the crystal's structure and ground state.", "r²SCAN can give a metal moments that are too large, or that the real one lacks, and can choose the wrong order."], "structure": {"cell": {"a": 6.734}, "sites": [["Mn", "4a", 0, 0, 0], ["Ni", "16e", 0.625, 0.625, 0.625], ["In", "4c", 0.25, 0.25, 0.25]], "relaxed_in": "r²SCAN", "starting_structure": "a calculated one from the Alexandria database"}, "values": {"filled_shells": {"Mn 3d": {"electrons_per_atom": 5.6, "centre_eV": -3.07, "lower_mark_eV": -4.5, "upper_mark_eV": -1.3}, "Ni 3d": {"electrons_per_atom": 8.9, "centre_eV": -2.04, "lower_mark_eV": -3.8, "upper_mark_eV": -0.6}, "In 5s": {"electrons_per_atom": 1.3, "centre_eV": -7.03, "lower_mark_eV": -8.9, "upper_mark_eV": -2.5}, "In 5p": {"electrons_per_atom": 2.6, "centre_eV": -4.18, "lower_mark_eV": -6.6, "upper_mark_eV": -1.6}}, "states_at_the_fermi_level_per_eV_per_atom": 0.6, "mean_states_per_eV_per_atom_in_ranges_from_the_fermi_level": {"−1.5 to 0 eV": 1.7, "−0.3 to 0 eV": 0.79, "0 to 0.3 eV": 0.68, "0 to 1.5 eV": 0.53}, "shares_at_the_fermi_level_percent": {"Ni 3d": 71, "In 5p": 7, "Mn 3d": 4, "In 5s": 3, "the rest": 14}, "states_at_the_fermi_level_per_eV_per_atom_of_its_element": {"Mn 3d": 0.16, "Ni 3d": 0.65, "In 5s": 0.11, "In 5p": 0.26}}, "ground_state": {"method": "r²SCAN", "program": "our DFT code", "energy_above_hull_meV_per_atom": 77, "magnetic_order": "ferromagnetic"}, "notes_on_the_results": {"notes": ["Within 1.5 eV of the Fermi level the density of states, per eV and atom and averaged over about 0.1 eV, is highest (2.72) at −1.15 eV. Within 1.5 eV of the Fermi level it is lowest (0.25) at +1.40 eV."]}, "run_times": {"this_property": ["Our DFT code, r²SCAN single point with density of states (6 atoms, 9×9×9 k-mesh, 17×17×17 k-mesh for the density of states, spin-polarised): 54 s on 4 vCPUs (AMD EPYC)."]}}